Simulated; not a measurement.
{"material": "amorphous Al₅₄Hf₄₆ oxynitride with 17% N", "nominal_atomic_percent": {"Al": 20.81, "Hf": 17.73, "N": 10.45, "O": 51.01}, "how_its_cells_were_made": "The learned potential PET-MAD-S 1.6 cooled 6 melts of about 97 atoms (starting temperature 3900 to 4400 K) at 86 to 97 K/ps, with its pressure corrected to DFT's, to 45% of their starting temperature, and then to 300 K in a few ps. VASP, in r²SCAN+rVV10 without spin, then relaxed each glass's atoms and volume at 0 K. Springs kept the hot anions from pairing. So fast a quench leaves more disorder than a real glass has, and the composition may really crystallise or unmix.", "cells": 6, "density": {"method": "The volume that VASP's r²SCAN+rVV10 gave after the learned potential's quench.", "known_error": "It was 4% from the measured density (root mean square) in 45 oxide glasses and dense films.", "g_per_cm3": 6.6}, "thermal_conductivity": {"method": "Calculated by the harmonic theory of Allen and Feldman, in r²SCAN+rVV10 without spin, by our plane-wave PAW DFT code. That relaxed each cell's atoms again at its volume, to 0.003 eV/Å, and found its force constants by perturbation theory, at 500 eV and Γ. They were interpolated to 4×4×4 wavevectors, with the long-ranged forces of the Born charges. A mode's diffusivity sums its couplings to the others by the heat flux, and we gave that sum's delta function a Gaussian's standard deviation of 1.3 to 1.4 meV, which is four spacings of the lower half of the modes. The modes have Bose–Einstein statistics, and the structure is frozen at every temperature. Anharmonicity, the long free paths of sound waves, any electrons' heat and a film's interfaces are left out.", "known_error": "It usually reads low, and it failed its check on films. For about 55 bulk oxide glasses at room temperature, it gave a median 0.8 of the measured value, and 0.65 to 1.1 for eight in ten. About a quarter of those were measured as diffusivities, which we multiplied by our own heat capacities. For 19 oxide and nitride films the median was 0.8 too, but that range was 0.5 to 1.6, and it predicted the changes between one laboratory's films no better than assuming none. In–Zn and In–Ga–Zn oxides read 0.45 to 0.75, and no oxide of Hf or Zr could be checked. Other temperatures are nearly unchecked, and the cold values can be much lower still, as Si₃N₄'s was at 100 K.", "numerical_tests": "In tests on three to fourteen oxide cells each, other k-points, a higher cutoff or HSE06 moved the value at 300 K by under 2%. Twice the atoms moved Al₂O₃'s by 2%, and SiO₂'s by −1 ± 8%. VASP's force constants, with our own sum, agreed within 3% in two cells.", "cautions": ["Some of these results are doubtful; see the notes after them."], "at_300_k_w_per_m_k": 0.856, "its_standard_error_over_the_cells": 0.02, "by_cell_at_300_k_w_per_m_k": {"1": 0.875, "2": 0.793, "3": 0.84, "4": 0.839, "5": 0.925, "6": 0.864}, "thermal_diffusivity_at_300_k_mm2_per_s": 0.349, "by_temperature_w_per_m_k": {"100 K": 0.354, "150 K": 0.529, "200 K": 0.669, "250 K": 0.776, "300 K": 0.856, "400 K": 0.96, "500 K": 1.02, "600 K": 1.06}, "notes_on_the_results": {"cautions": ["In cell 1, the Bragg reflections are near or over our limit for a glass, so there may be some crystalline order."]}}, "minimum_thermal_conductivity": {"method": "Cahill and Pohl's formula, for comparison, with the speeds of sound from Voigt's averages of VASP's r²SCAN+rVV10 elastic constants. For those a learned potential proposed how the ions follow a strain.", "known_error": "For about 75 oxides and nitrides, the value at 300 K was a median 1.0 times the measured one, and 0.7 to 1.6 for eight in ten. Such cells' Young's moduli average about a fifth under the measured ones, so the speeds are probably a tenth low.", "longitudinal_and_transverse_speeds_km_per_s": [5.6, 3.09], "at_300_k_w_per_m_k": 1.1, "at_high_temperature_w_per_m_k": 1.3}, "thermodynamics": {"method": "Our harmonic sums over the same r²SCAN+rVV10 modes of our DFT code, at constant volume.", "known_error": "They weren't checked against measurements. They leave out anharmonicity, expansion, the glass transition and the configurational entropy.", "heat_capacity_j_per_g_k": {"100 K": 0.133, "150 K": 0.211, "200 K": 0.278, "250 K": 0.331, "300 K": 0.371, "400 K": 0.426, "500 K": 0.458, "600 K": 0.478}, "vibrational_entropy_at_300_k_j_per_k_and_mole_of_atoms": 16.7, "zero_point_energy_mev_per_atom": 79.6}, "vibrations": {"method": "Our sums over the same harmonic r²SCAN+rVV10 modes and Allen–Feldman diffusivities of our DFT code, with the cells pooled. A participation ratio is 1 where all atoms share a mode's energy equally.", "known_error": "They weren't checked against measurements. In four cells of various glasses, VASP's wavenumbers agreed within about 5 cm⁻¹ (root mean square). So small a cell describes the lowest band poorly, and overstates a localised mode's participation ratio.", "columns": ["per cent of the modes", "their mean diffusivity in mm²/s", "per cent of the conductivity at 300 K", "their mean participation ratio at Γ", "per cent of the infrared intensity at Γ, by the Born charges of every cell"], "by_wavenumber_per_cm": {"0 to 100": [6.7, 0.573, 15.6, 0.16, 0.6], "100 to 200": [14.7, 0.341, 19.7, 0.26, 3.8], "200 to 300": [13.6, 0.346, 17.1, 0.4, 9.2], "300 to 400": [13.9, 0.37, 16.8, 0.41, 13.7], "400 to 500": [13.3, 0.33, 12.4, 0.38, 17.0], "500 to 600": [11.8, 0.292, 8.2, 0.33, 21.2], "600 to 700": [9.5, 0.269, 4.9, 0.29, 15.6], "700 to 800": [9.0, 0.249, 3.5, 0.24, 11.4], "800 to 900": [5.9, 0.224, 1.6, 0.17, 5.5], "900 to 1000": [1.6, 0.117, 0.2, 0.07, 1.9], "1000 to 1100": [0.1, 0.002, 0.0, 0.03, 0.0]}}, "dielectric_response": {"method": "Perturbation theory in r²SCAN+rVV10 by our DFT code, on a shifted 2×2×2 mesh, with the ions' part from the harmonic modes at Γ. One soft mode can dominate that part in a cell, so these are medians over every cell.", "known_error": "These weren't themselves checked against measurements. In 356 oxide cells both constants were a median 2% above those of a method in VASP, whose static constant erred by about 25% against measured oxides. That one was 1.6 to 1.8 times too high for five of nine films with much La or Zr, and only 0.4 to 0.6 of the four highest measured constants, those of Nb₂O₅, SrTa₂O₆, LaLuO₃ and a bismuth borate.", "electronic_dielectric_constant": 3.97, "static_dielectric_constant": 14.1, "mean_born_charges_e": {"Al": 2.87, "Hf": 4.63, "N": -2.63, "O": -2.25}}, "run_times": ["r²SCAN+rVV10 relaxation, perturbation theory with a field and Allen–Feldman sums in our DFT code, 6 runs (96 to 101 atoms): 503 to 594 s each on 16 vCPUs (AMD EPYC)."]}